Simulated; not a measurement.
{"material": "amorphous Al₂Hf₂O₇ on SiGe", "family": "amorphous insulators on silicon, germanium and other cubic channels", "design": {"channel": "SiGe", "host": "Al", "guest": "Hf", "share": 0.5, "nitrogen": 0}, "what": "one cell of amorphous Al₂Hf₂O₇", "formula": "Al20Hf20O70", "method": "Quenched from the melt with the learned potential PET-MAD, which also gave the vibrations, and relaxed with its cell in r²SCAN (our DFT code). The gap with vibrations is from one snapshot, so its difference from the gap at rest is noisy. A gap is at Γ. It passes over one filled level for every 20 anions, and up to as many empty ones that are spread over fewer than ten atoms. The optical permittivity is from r²SCAN in VASP.", "check_against_measurements": {"summary": "This method failed its check, against internal photoemission from one group on 12 channels and photoemission from seven groups on silicon. Between channels, a change in the insulator's conduction edge over the channel's valence edge was 0.68 eV off (root mean square), where 0.5 was allowed and predicting no change gives 0.70. A change of insulator was 0.69 eV off for electrons, against 0.64, and 0.87 for holes, against 0.92. Without silica, both were about twice as far off as predicting no change. Against internal photoemission, the conduction edges of insulators other than silica lay 0.5 eV too low on silicon, on average, and 0.5 eV too high on germanium. Barriers for holes were 0.7 eV too high on average, and Al₂O₃'s and HfO₂'s on silicon 0.9 to 2.3 eV too high. Nine of the alloy channels weren't compared, SiGe among them. The channel's gap, which the barrier for electrons subtracts, is unchecked, as are the density, the permittivity and the bonds.", "properties": {}}, "caveats": ["By our own rule, a cell is partly crystallised if its cations' strongest Bragg peak is over half a perfect crystal's. Glassy ones have 0.15 to 0.4 of it, and some lie between.", "The hybrid's gaps of these glasses can miss those of real films by about 2 eV either way. Silica's is 9.9 eV against a measured 8.9 (Afanas'ev and Stesmans, 2000)."], "quench_ps": 14.1, "partly_crystallised": false, "density_g_cm3": 6.35, "optical_permittivity_zz": 3.397, "gap_ev": {"r2scan": 4.904, "hse06": 5.975, "dielectric_dependent_pbe0": 7.151, "dielectric_dependent_pbe0_with_vibrations": 6.899}, "cations": {"Al": {"anions_around": 4.55, "median_bond_angstrom": 1.807}, "Hf": {"anions_around": 6.3, "median_bond_angstrom": 2.112}}, "largest_force_left_ev_angstrom": 0.035, "structure_from_learned_potential": {"lattice_angstrom": [[11.104, 0.0, 0.0], [0.0, 11.104, 0.0], [0.0, 0.0, 11.104]], "sites_fractional": [["Al", 0.8036, 0.0852, 0.2754], ["O", 0.5436, 0.5165, 0.6985], ["O", 0.5083, 0.0862, 0.8491], ["Al", 0.7597, 0.2587, 0.68], ["O", 0.274, 0.4032, 0.3376], ["O", 0.5538, 0.6606, 0.4867], ["O", 0.6105, 0.8568, 0.0518], ["Hf", 0.3817, 0.7162, 0.4901], ["O", 0.6642, 0.7559, 0.2496], ["O", 0.1622, 0.3473, 0.5446], ["O", 0.4735, 0.36, 0.8904], ["O", 0.0439, 0.3158, 0.2139], ["O", 0.7717, 0.0911, 0.4333], ["O", 0.5077, 0.265, 0.3025], ["Hf", 0.2378, 0.9354, 0.6147], ["Al", 0.8737, 0.0213, 0.9708], ["Hf", 0.1618, 0.4994, 0.4354], ["O", 0.6373, 0.7748, 0.7853], ["Al", 0.3905, 0.3559, 0.2422], ["Hf", 0.34, 0.2788, 0.0049], ["O", 0.3737, 0.0288, 0.6833], ["Al", 0.6924, 0.7278, 0.0981], ["Al", 0.5153, 0.113, 0.6817], ["O", 0.7939, 0.2704, 0.8325], ["Hf", 0.2039, 0.6062, 0.7093], ["O", 0.1123, 0.8339, 0.2219], ["O", 0.7337, 0.5424, 0.3882], ["O", 0.0525, 0.5621, 0.6254], ["O", 0.5281, 0.3781, 0.4982], ["Hf", 0.987, 0.7351, 0.9563], ["Hf", 0.5587, 0.9089, 0.2338], ["O", 0.1871, 0.6959, 0.8683], ["O", 0.2983, 0.4749, 0.7631], ["O", 0.7963, 0.4024, 0.6124], ["Al", 0.9467, 0.2653, 0.8597], ["Al", 0.785, 0.5205, 0.0054], ["O", 0.5235, 0.2094, 0.0653], ["Hf", 0.9837, 0.3116, 0.5615], ["O", 0.6022, 0.8929, 0.4121], ["O", 0.609, 0.2435, 0.7161], ["O", 0.9381, 0.7167, 0.7784], ["Hf", 0.6279, 0.2341, 0.911], ["Al", 0.9082, 0.2609, 0.1446], ["O", 0.9807, 0.906, 0.0321], ["O", 0.5422, 0.1152, 0.5201], ["Al", 0.4673, 0.237, 0.4578], ["Al", 0.1765, 0.6882, 0.2029], ["Hf", 0.3466, 0.7222, 0.949], ["Hf", 0.8105, 0.8267, 0.7044], ["O", 0.9587, 0.312, 0.0055], ["Al", 0.0163, 0.9627, 0.1842], ["O", 0.2666, 0.7164, 0.3481], ["O", 0.2804, 0.1416, 0.9189], ["Hf", 0.8965, 0.5441, 0.3094], ["Hf", 0.7253, 0.7397, 0.4245], ["Al", 0.2516, 0.2241, 0.5935], ["O", 0.7709, 0.2456, 0.2263], ["Hf", 0.2393, 0.9135, 0.325], ["O", 0.8869, 0.7124, 0.3493], ["O", 0.389, 0.2636, 0.6595], ["O", 0.0845, 0.6435, 0.0735], ["O", 0.4135, 0.883, 0.9022], ["O", 0.7414, 0.5506, 0.8444], ["O", 0.4844, 0.6071, 0.9131], ["O", 0.4316, 0.4366, 0.118], ["O", 0.8328, 0.6964, 0.036], ["O", 0.1407, 0.1249, 0.6512], ["O", 0.31, 0.7061, 0.1139], ["O", 0.9676, 0.946, 0.6697], ["O", 0.6468, 0.9922, 0.6805], ["O", 0.9766, 0.1083, 0.8728], ["O", 0.6532, 0.0569, 0.2215], ["Hf", 0.6162, 0.9367, 0.8821], ["O", 0.0935, 0.5618, 0.2737], ["O", 0.6787, 0.3846, 0.0047], ["Hf", 0.8959, 0.5381, 0.7354], ["Hf", 0.9415, 0.0235, 0.4962], ["O", 0.9931, 0.3608, 0.7419], ["O", 0.6444, 0.584, 0.0732], ["O", 0.9081, 0.0956, 0.1261], ["O", 0.3526, 0.8951, 0.4749], ["O", 0.023, 0.1816, 0.4309], ["O", 0.7975, 0.8829, 0.5279], ["O", 0.1429, 0.0559, 0.241], ["O", 0.8089, 0.9067, 0.8694], ["O", 0.2049, 0.3974, 1.0], ["O", 0.9163, 0.9734, 0.3117], ["O", 0.7753, 0.6533, 0.6145], ["Al", 0.4338, 0.3994, 0.7367], ["Al", 0.6122, 0.2116, 0.195], ["O", 0.1213, 0.9475, 0.4719], ["O", 0.2976, 0.2402, 0.1788], ["O", 0.2917, 0.762, 0.6499], ["O", 0.8775, 0.1718, 0.6178], ["Al", 0.5398, 0.4787, 0.0133], ["O", 0.1888, 0.9475, 0.7975], ["Al", 0.6612, 0.0037, 0.5138], ["Al", 0.3403, 0.0171, 0.8457], ["Hf", 0.1677, 0.219, 0.3087], ["Al", 0.6046, 0.6212, 0.8032], ["O", 0.3888, 0.9414, 0.232], ["O", 0.307, 0.184, 0.4452], ["O", 0.9774, 0.4404, 0.4341], ["O", 0.7184, 0.0804, 0.9633], ["Al", 0.0621, 0.037, 0.763], ["O", 0.8729, 0.4779, 0.1428], ["O", 0.9545, 0.5304, 0.9195], ["Hf", 0.6417, 0.4987, 0.5398], ["Hf", 0.0587, 0.4598, 0.0682], ["O", 0.2904, 0.5682, 0.5392]]}, "structure_after_r2scan": {"lattice_angstrom": [[10.794, 0.019, 0.019], [0.019, 11.18, 0.04], [0.019, 0.04, 11.332]], "sites_fractional": [["Al", 0.8024, 0.0849, 0.2789], ["O", 0.5475, 0.511, 0.6999], ["O", 0.5049, 0.0867, 0.849], ["Al", 0.7588, 0.2589, 0.683], ["O", 0.274, 0.3996, 0.3406], ["O", 0.5581, 0.6627, 0.4916], ["O", 0.6088, 0.8559, 0.0497], ["Hf", 0.3855, 0.7277, 0.4889], ["O", 0.6655, 0.7552, 0.2456], ["O", 0.164, 0.346, 0.5485], ["O", 0.4696, 0.3573, 0.8926], ["O", 0.0443, 0.3181, 0.2108], ["O", 0.7662, 0.0865, 0.4327], ["O", 0.5099, 0.2662, 0.3002], ["Hf", 0.2318, 0.9371, 0.615], ["Al", 0.8761, 0.0174, 0.9696], ["Hf", 0.1636, 0.4967, 0.4423], ["O", 0.6372, 0.7717, 0.787], ["Al", 0.3887, 0.3568, 0.2405], ["Hf", 0.3385, 0.2692, 0.0083], ["O", 0.3676, 0.0322, 0.6846], ["Al", 0.6897, 0.7255, 0.0959], ["Al", 0.5109, 0.1162, 0.6827], ["O", 0.7943, 0.2716, 0.8319], ["Hf", 0.2038, 0.6131, 0.7069], ["O", 0.1167, 0.8381, 0.222], ["O", 0.7373, 0.5453, 0.3924], ["O", 0.0523, 0.5601, 0.6241], ["O", 0.5301, 0.3758, 0.4979], ["Hf", 0.9938, 0.7326, 0.9564], ["Hf", 0.5577, 0.9096, 0.2279], ["O", 0.1875, 0.6947, 0.87], ["O", 0.3, 0.4826, 0.756], ["O", 0.7973, 0.3998, 0.6133], ["Al", 0.9505, 0.2659, 0.8611], ["Al", 0.7842, 0.521, 0.0083], ["O", 0.5228, 0.2066, 0.0649], ["Hf", 0.9816, 0.3099, 0.5622], ["O", 0.5966, 0.8927, 0.4056], ["O", 0.6058, 0.2436, 0.7201], ["O", 0.9441, 0.7143, 0.7805], ["Hf", 0.6279, 0.2329, 0.911], ["Al", 0.9121, 0.2542, 0.141], ["O", 0.9818, 0.902, 0.0334], ["O", 0.5403, 0.1174, 0.5234], ["Al", 0.4711, 0.2372, 0.4519], ["Al", 0.1831, 0.6936, 0.2059], ["Hf", 0.3503, 0.7223, 0.9486], ["Hf", 0.8112, 0.8208, 0.7042], ["O", 0.9546, 0.3124, 0.0046], ["Al", 0.0166, 0.9633, 0.1828], ["O", 0.2863, 0.7321, 0.3405], ["O", 0.2733, 0.1346, 0.9254], ["Hf", 0.9028, 0.5455, 0.3084], ["Hf", 0.7249, 0.7409, 0.4165], ["Al", 0.2525, 0.2212, 0.5946], ["O", 0.774, 0.2428, 0.226], ["Hf", 0.241, 0.9205, 0.3273], ["O", 0.8914, 0.7128, 0.3492], ["O", 0.3851, 0.2624, 0.6689], ["O", 0.0875, 0.6415, 0.0811], ["O", 0.4131, 0.8826, 0.8973], ["O", 0.7431, 0.5468, 0.8498], ["O", 0.4844, 0.6025, 0.9102], ["O", 0.4286, 0.4341, 0.1171], ["O", 0.8317, 0.6942, 0.0295], ["O", 0.1331, 0.1259, 0.6485], ["O", 0.3167, 0.7101, 0.1108], ["O", 0.9672, 0.9441, 0.6656], ["O", 0.6392, 0.9888, 0.6794], ["O", 0.9758, 0.1088, 0.8726], ["O", 0.6527, 0.0567, 0.2187], ["Hf", 0.6149, 0.9362, 0.8788], ["O", 0.1014, 0.5754, 0.2903], ["O", 0.6793, 0.3823, 0.0064], ["Hf", 0.8975, 0.5364, 0.7377], ["Hf", 0.9385, 0.0228, 0.4955], ["O", 0.9956, 0.3571, 0.7418], ["O", 0.64, 0.5823, 0.0754], ["O", 0.9123, 0.0925, 0.1225], ["O", 0.3522, 0.905, 0.4787], ["O", 0.0181, 0.1829, 0.4307], ["O", 0.7915, 0.8771, 0.5294], ["O", 0.1408, 0.0598, 0.2443], ["O", 0.8125, 0.9063, 0.8643], ["O", 0.2065, 0.3926, 0.9932], ["O", 0.915, 0.9731, 0.3106], ["O", 0.7769, 0.6453, 0.6273], ["Al", 0.4337, 0.3963, 0.7405], ["Al", 0.6124, 0.2111, 0.192], ["O", 0.1172, 0.9493, 0.4707], ["O", 0.2955, 0.2406, 0.1807], ["O", 0.2912, 0.7675, 0.6485], ["O", 0.8729, 0.1691, 0.6175], ["Al", 0.5372, 0.4763, 0.0126], ["O", 0.183, 0.948, 0.7963], ["Al", 0.6537, 0.9987, 0.5145], ["Al", 0.3345, 0.0166, 0.8447], ["Hf", 0.1649, 0.2212, 0.3111], ["Al", 0.6068, 0.6176, 0.8012], ["O", 0.3886, 0.9574, 0.2308], ["O", 0.3073, 0.1848, 0.4475], ["O", 0.9772, 0.4364, 0.433], ["O", 0.7185, 0.0773, 0.9615], ["Al", 0.0548, 0.0383, 0.7599], ["O", 0.8753, 0.4857, 0.1433], ["O", 0.9632, 0.5306, 0.9192], ["Hf", 0.6433, 0.4984, 0.5409], ["Hf", 0.0601, 0.4597, 0.062], ["O", 0.2891, 0.581, 0.5349]]}, "run_times": ["r²SCAN and HSE06 on the channel's crystal in our DFT code (8 atoms): 40 s on 16 vCPUs (AMD EPYC).", "melt, quench and vibrations of the glass with PET-MAD, 6 runs (110 atoms): 1,183 to 3,055 s each on 4 vCPUs (AMD EPYC, Intel Xeon).", "r²SCAN relaxation of the glass in our DFT code, 6 runs (110 atoms): 103 to 421 s each on 16 vCPUs (AMD EPYC, Intel Xeon).", "levels of the glass in our DFT code, once with HSE06 and twice with dielectric-dependent PBE0, 6 runs (110 atoms): 289 to 497 s each on 16 vCPUs (AMD EPYC).", "melt and quench of the insulator on the channel with PET-MAD, 10 runs (236 atoms): 584 to 1,478 s each on 16 vCPUs (AMD EPYC, Intel Xeon).", "r²SCAN relaxation of the stack in our DFT code, 10 runs (236 atoms): 184 to 511 s each on 16 vCPUs (AMD EPYC, Intel Xeon)."]}